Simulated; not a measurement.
{"formula": "Ti4Nb4Mo3", "space_group": "C2/m", "property": "orbital make-up of the electronic states", "method": {"name": "r²SCAN, with Löwdin's projections of the states", "program": "our DFT code", "known_error": "In our tests on 61 crystals, our DFT code and VASP agreed within 0.05 eV on a centre and 1 point on a share nine times in ten, but another choice of orbitals often changes a share by 10 to 60% of itself, and typically moves a centre by 0.1 eV, or by 0.3 for an early metal's d and 0.7 for a metal's p."}, "notes": ["Our DFT code projects the states on free atoms' orbitals, made orthogonal by Löwdin's method, and our own script averages over energy, so counts and shares are approximate.", "A shell's centre is the mean energy of the middle 80% of its filled states, over all its element's atoms, and its marks are the means around their 10% and 90% points. Its count includes its share of the bonds, so a formally empty shell has one too.", "Energies are from the Fermi level, and states are counted down to −17 eV. A shell may have gaps between its marks, so its centre is a mean and needn't be a level. Weight in a distant band can pull a mark far out, and the centre too.", "Densities of states are of both spins, and are converged to about 5%, except beside narrow peaks and in dips. Those at the Fermi level are averaged over about 0.1 eV, so beside a steep edge they take in its tail.", "The rest of the states lies in shells that aren't named, such as most elements' outer s, or in no orbital, as between the atoms. Most metals' empty p shells aren't projected on, so their neighbours' counts and shares take in part of that weight."], "values": {"filled_shells": {"Ti 3d": {"electrons_per_atom": 2.8, "centre_eV": -1.37, "lower_mark_eV": -3.1, "upper_mark_eV": -0.2}, "Nb 4d": {"electrons_per_atom": 4.3, "centre_eV": -1.85, "lower_mark_eV": -3.5, "upper_mark_eV": -0.4}, "Mo 4d": {"electrons_per_atom": 5.3, "centre_eV": -1.98, "lower_mark_eV": -3.4, "upper_mark_eV": -0.6}}, "states_at_the_fermi_level_per_eV_per_atom": 1.16, "mean_states_per_eV_per_atom_in_ranges_from_the_fermi_level": {"−1.5 to 0 eV": 1.31, "−0.3 to 0 eV": 1.19, "0 to 0.3 eV": 1.17, "0 to 1.5 eV": 0.77}, "shares_at_the_fermi_level_percent": {"Ti 3d": 42, "Nb 4d": 29, "Mo 4d": 14, "the rest": 15}, "states_at_the_fermi_level_per_eV_per_atom_of_its_element": {"Ti 3d": 1.34, "Nb 4d": 0.94, "Mo 4d": 0.6}}, "structure": {"cell": {"a": 28.674, "b": 4.542, "c": 2.856, "beta": 92.63}, "sites": [["Ti", "4i", 0.0902, 0, 0.7403], ["Ti", "4i", 0.2761, 0, 0.1924], ["Nb", "4i", 0.18, 0, 0.3881], ["Nb", "4i", 0.454, 0, 0.6738], ["Mo", "2a", 0, 0, 0], ["Mo", "4i", 0.3646, 0, 0.9145]], "relaxed_in": "r²SCAN", "starting_structure": "a calculated one from the Alexandria database"}, "ground_state": {"method": "r²SCAN", "program": "our DFT code", "energy_above_hull_meV_per_atom": 39, "magnetic_order": "none"}, "notes_on_the_results": {"notes": ["Within 1.5 eV of the Fermi level the density of states, per eV and atom and averaged over about 0.1 eV, is highest (1.48) at −1.30 eV. It stays above half of that from −2.08 to +0.68 eV, which reaches beyond those 1.5 eV. Within 1.5 eV of the Fermi level it is lowest (0.47) at +0.95 eV."]}, "run_times": {"this_property": ["Our DFT code, r²SCAN single point with density of states (11 atoms, 768 k-points, 5,175-point k-mesh for the density of states): 2.2 min on 16 vCPUs (AMD EPYC)."]}}